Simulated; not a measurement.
{"material": "NbPd2", "structure_type": "space group Immm", "space_group": "Immm (71)", "method": "Plane-wave PAW DFT, on a perfect, fully ordered crystal. r²SCAN, PBEsol and RPBE each relaxed it at 0 K within its space group, and searched its primitive cell for a lower electronic or magnetic state. Each keeps its own lattice. The main method is r²SCAN, whose lattice and moments any further method takes, with no such search. Spin–orbit coupling is left out unless it's named. Each film or square line is a flawless single crystal at 295 K, with the bulk's bands, and with walls that are assumed to scatter every electron diffusely. Grain boundaries, liners, surface states and confinement are left out, so the narrowest widths only show that model's limit. It's solved in the relaxation-time approximation, in which each state takes the transport time of the nearest patch of the Fermi surface in the bulk's full Boltzmann solution for scattering by phonons. A mean is over 192 evenly spread orientations, as for long grains in series.", "lab_check": "This model passed its lab check on elemental metals' films. With diffuse faces the main method differed from 16 measured rises in resistivity of thin single-crystal films, of 6 elemental metals and nearly all from one laboratory, by 39% on average (12 too low), where our limit for passing is 50%, and gave about half of the one magnet's. It differed from 12 less certain values by a factor of 1.5 on average. An earlier study of this model missed a stricter limit on more films. Lines are unchecked. No compound has a firm check.", "conventional_cell_by_method": {"r²SCAN": {"a_A": 2.8291, "b_A": 3.928, "c_A": 8.4125}, "PBEsol": {"a_A": 2.8038, "b_A": 3.911, "c_A": 8.3478}, "RPBE": {"a_A": 2.8734, "b_A": 3.9707, "c_A": 8.5304}}, "primitive_cell_in_r²SCAN": {"vectors_A": [[-1.4146, 1.964, 4.2063], [1.4146, -1.964, 4.2063], [1.4146, 1.964, -4.2063]], "fractional_sites": [["Nb", 0.0, 0.0, 0.0], ["Pd", 0.3336, 0.3336, 0.0], ["Pd", 0.6664, 0.6664, 0.0]]}, "largest_difference_from_a_fuller_solution_on_the_Cartesian_axes_at_5_to_20_nm_percent": {"r²SCAN": 3.9, "PBEsol": 3.6, "RPBE": 3.8, "r²SCAN with spin–orbit coupling": 3.6}, "widths_nm": [2, 3, 4, 5, 7, 10, 15, 20, 30, 50], "mean_resistivity_uohm_cm": {"r²SCAN": {"bulk": 13.7, "film": [37.5, 30.3, 26.4, 24.0, 21.1, 18.9, 17.1, 16.2, 15.3, 14.6], "line": [65.6, 48.5, 39.9, 34.6, 28.6, 24.0, 20.4, 18.6, 16.9, 15.5]}, "PBEsol": {"bulk": 12.4, "film": [35.6, 28.6, 24.9, 22.5, 19.7, 17.5, 15.8, 14.9, 14.0, 13.3], "line": [63.5, 46.7, 38.2, 33.0, 27.0, 22.5, 19.0, 17.3, 15.6, 14.3]}, "RPBE": {"bulk": 15.2, "film": [40.1, 32.6, 28.5, 26.0, 23.0, 20.6, 18.8, 17.8, 16.9, 16.2], "line": [69.0, 51.3, 42.3, 36.9, 30.6, 25.9, 22.2, 20.4, 18.6, 17.2]}, "r²SCAN with spin–orbit coupling": {"bulk": 14.0, "film": [38.0, 30.7, 26.8, 24.4, 21.5, 19.2, 17.4, 16.5, 15.6, 14.9], "line": [66.1, 49.0, 40.3, 35.0, 28.9, 24.3, 20.8, 19.0, 17.2, 15.9]}}, "least_and_most_of_the_orientations_tried_in_r²SCAN_uohm_cm": {"film": {"5 nm": [12.4, 40.6], "10 nm": [11.0, 31.0], "20 nm": [10.2, 25.7]}, "line": {"5 nm": [18.5, 53.8], "10 nm": [14.0, 36.6], "20 nm": [11.7, 28.4]}}, "by_top_face_in_r²SCAN_uohm_cm": {"(001), with the current along [100]": {"film": {"5 nm": 12.4, "10 nm": 11.0, "20 nm": 10.2}, "line": {"5 nm": 18.5, "10 nm": 14.0, "20 nm": 11.7}}, "(001), with the current at right angles to [100]": {"film": {"5 nm": 18.3, "10 nm": 14.7, "20 nm": 12.7}, "line": {"5 nm": 27.6, "10 nm": 19.0, "20 nm": 14.7}}, "(100), with the current along [010]": {"film": {"5 nm": 19.1, "10 nm": 15.1, "20 nm": 12.9}, "line": {"5 nm": 27.6, "10 nm": 19.0, "20 nm": 14.7}}, "(100), with the current at right angles to [010]": {"film": {"5 nm": 30.6, "10 nm": 25.8, "20 nm": 23.2}, "line": {"5 nm": 51.7, "10 nm": 36.1, "20 nm": 28.1}}, "(010), with the current along [100]": {"film": {"5 nm": 15.7, "10 nm": 12.6, "20 nm": 11.0}, "line": {"5 nm": 18.5, "10 nm": 14.0, "20 nm": 11.7}}, "(010), with the current at right angles to [100]": {"film": {"5 nm": 40.6, "10 nm": 31.0, "20 nm": 25.7}, "line": {"5 nm": 51.7, "10 nm": 36.1, "20 nm": 28.1}}, "(110), with the current along [1-10]": {"film": {"5 nm": 18.5, "10 nm": 14.4, "20 nm": 12.3}, "line": {"5 nm": 24.4, "10 nm": 17.3, "20 nm": 13.7}}, "(110), with the current at right angles to [1-10]": {"film": {"5 nm": 35.9, "10 nm": 28.2, "20 nm": 24.3}, "line": {"5 nm": 52.3, "10 nm": 36.6, "20 nm": 28.4}}, "(101), with the current along [010]": {"film": {"5 nm": 19.4, "10 nm": 15.2, "20 nm": 12.9}, "line": {"5 nm": 27.7, "10 nm": 19.0, "20 nm": 14.8}}, "(101), with the current at right angles to [010]": {"film": {"5 nm": 34.3, "10 nm": 26.8, "20 nm": 22.9}, "line": {"5 nm": 53.8, "10 nm": 36.3, "20 nm": 27.5}}, "(011), with the current along [100]": {"film": {"5 nm": 15.4, "10 nm": 12.4, "20 nm": 10.9}, "line": {"5 nm": 18.7, "10 nm": 14.1, "20 nm": 11.8}}, "(011), with the current at right angles to [100]": {"film": {"5 nm": 36.5, "10 nm": 27.8, "20 nm": 23.1}, "line": {"5 nm": 47.1, "10 nm": 32.8, "20 nm": 25.5}}, "(111), with the current along [1-10]": {"film": {"5 nm": 18.3, "10 nm": 14.4, "20 nm": 12.3}, "line": {"5 nm": 24.5, "10 nm": 17.4, "20 nm": 13.8}}, "(111), with the current at right angles to [1-10]": {"film": {"5 nm": 35.7, "10 nm": 27.7, "20 nm": 23.6}, "line": {"5 nm": 53.1, "10 nm": 36.2, "20 nm": 27.7}}}, "mean_resistivity_of_a_10_nm_line": {"range_across_methods_as_percent_of_their_mean": 14.0, "over_copper's_in_the_same_functional": {"r²SCAN": 2.95, "PBEsol": 2.81, "RPBE": 2.98, "r²SCAN with spin–orbit coupling": 3.0}}, "mean_resistivity_of_a_5_nm_line": {"range_across_methods_as_percent_of_their_mean": 11.0, "over_copper's_in_the_same_functional": {"r²SCAN": 2.39, "PBEsol": 2.3, "RPBE": 2.39, "r²SCAN with spin–orbit coupling": 2.41}}, "run_times": ["r²SCAN relaxation of the crystal, with a search for lower electronic states, in the DFT code (3 atoms): 532 s on 32 vCPUs (Intel Xeon).", "PBEsol relaxation of the crystal, with a search for lower electronic states, in the DFT code (3 atoms): 425 s on 32 vCPUs (AMD EPYC 9755).", "RPBE relaxation of the crystal, with a search for lower electronic states, in the DFT code (3 atoms): 474 s on 32 vCPUs (AMD EPYC 9755).", "r²SCAN phonons and phonon-limited resistivity, in the DFT code (3 atoms): 1,719 s on 32 vCPUs (AMD EPYC).", "PBEsol phonons and phonon-limited resistivity, in the DFT code (3 atoms): 2,357 s on 32 vCPUs (AMD EPYC 9755).", "RPBE phonons and phonon-limited resistivity, in the DFT code (3 atoms): 1,858 s on 32 vCPUs (AMD EPYC 9755).", "r²SCAN with spin–orbit coupling phonons and phonon-limited resistivity, in the DFT code (3 atoms): 36,459 s on 32 vCPUs (Intel Xeon)."]}